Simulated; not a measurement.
{"formula": "Ca3Cu2Au9", "space_group": "Immm", "property": "optical response and colour of a metal", "method": {"name": "r²SCAN", "program": "dft", "known_error": "In our tests on 21 metals, its reflectance near 633 nm missed the measured one by 4 percentage points in the median, but by 19 to 28 in copper, TiN and AuAl₂, and in an earlier test by 38 in VN."}, "notes": ["The spectrum is that of independent particles, without local fields or spin–orbit coupling. The free electrons' damping isn't calculated, but taken as 0.1 eV. The transitions between bands are smeared by 0.1 eV, and their lifetimes, which would smooth peaks and dips, are left out.", "A reflectance is a flat surface's at normal incidence, and the colour is that of its mirror reflection in daylight. They and ε are means over polarisations. The film is free-standing and has that mean ε, and the sunlight is AM1.5G. The sphere is far smaller than the wavelength, and a value for a range is a mean over photon energy.", "r²SCAN puts the filled d bands of Au too high, so any transitions from them begin too low, in a true metal by some tenths of an eV.", "The lowest plasmon is taken as the first energy at which ε₁ rises through zero with an ε₂ under 2, or under 5 if that zero is sharp."], "values": {"unscreened_plasma_energy_of_free_electrons_eV": 4.3, "least_unscreened_plasma_energy_over_polarisations_eV": 3.73, "polarisation_of_plasmon_and_onset": "along a", "lowest_plasmon_eV": null, "interband_onset_eV": null, "reflectance_percent": {"450 nm": 52, "550 nm": 56, "633 nm": 61, "650 nm": 63}, "permittivity_at_633_nm": {"ε1": -6.7, "ε2": 11}, "interband_ε2": {"0.5 eV": 69, "0.75 eV": 68, "1 eV": 46, "1.25 eV": 29, "1.5 eV": 19, "2 eV": 11, "3 eV": 7.5, "5 eV": 4.9}, "plasmonic_quality_−ε1/ε2_at_633_nm": 0.59, "colour_CIELAB": {"L*": 80, "a*": 1, "b*": 5, "C*": 5}, "sunlight_absorbed_by_an_opaque_piece_percent": 34, "daylight_through_a_10_nm_film_percent": 35, "width_of_hyperbolic_range_eV": 0.0, "absorption_of_a_small_sphere_in_water_um2_per_um3": {"400 to 700 nm": 26, "700 to 1350 nm": 4.6}, "mean_interband_ε2_from_800_to_2500_nm": 46}, "structure": {"cell": {"a": 4.256, "b": 10.492, "c": 12.632}, "sites": [["Ca", "2a", 0, 0, 0], ["Ca", "4i", 0, 0, 0.3062], ["Cu", "4h", 0, 0.1991, 0.5], ["Au", "2d", 0.5, 0, 0.5], ["Au", "8l", 0, 0.2855, 0.1219], ["Au", "8l", 0, 0.3719, 0.34]], "relaxed_in": "r²SCAN", "starting_structure": "a calculated one from the Alexandria database"}, "ground_state": {"method": "r²SCAN", "program": "dft", "energy_above_hull_meV_per_atom": 43, "magnetic_order": "none"}, "notes_on_the_results": {"notes": ["The free electrons' plasma energy is 4.30 eV (4.8 along a, 3.7 along b and 4.3 along c). The plasmon is given for light polarised along a, where the crystal conducts best. That polarisation's ε₁ first rises through zero at 8.00 eV, but with an ε₂ of 2.2 that is too damped to count as a plasmon. With such a loss a zero counts only if its width is under a fifth of its energy, and this one's width is 3.73 eV. That polarisation has no plasmon up to 23 eV.", "For light polarised along a, the ε₂ of the transitions between bands is already over 1 at 0.3 eV, the lowest energy that is looked at, so no onset is given.", "At 633 nm, by axis, ε is −2.8 + 13i along a, −10 + 8.0i along b and −7.1 + 13i along c. Depending on the polarisation, it reflects 52% along a, 71% along b and 60% along c, a contrast of 20 points by the unrounded values.", "The absorption of a small sphere of it in water has no strong, clear peak between 0.5 and 5 eV, but rises to 89 μm² per μm³ by 5 eV. The sphere's plasmon needs ε₁ near −3.5 and a small ε₂.", "From 0.36 eV to 0.62 eV, ε₁ is negative for one polarisation and positive for another, and that is the widest of several such stretches. But to count as hyperbolic it has to be larger in size than ε₂ in both, and no such range is 0.05 eV wide. Within that stretch it comes nearest at 0.51 eV, where ε is −79 + 46i along a, 17 + 129i along b and −43 + 73i along c."]}, "run_times": {"this_property": ["r²SCAN single point with independent-particle optics (14 atoms, 288 k-points, 144-point k-mesh for the optics, 218 bands, k·p interpolation between the k-points): 69 s on 16 vCPUs (Intel Xeon)."]}}